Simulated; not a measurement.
{"formula": "PbZrO3", "space_group": "Pbam", "property": "point defect", "of": {"defect": "interstitial Pb"}, "method": {"name": "HSE06 supercell at one k-point, with the atoms relaxed from where r²SCAN left them after a search in PBEsol, and corrected for its size, with r²SCAN's changes of energy in a larger supercell of 160 atoms", "program": "VASP 6.6.1, with our DFT code for the band gap and the permittivities, and pydefect 0.10.1 for the correction", "known_error": "This sort of defect wasn't checked systematically, but donors' levels deeper than 0.1 eV were 0.3 eV from measured ones on average, and anion vacancies' 0.5 eV; those tests had no larger supercell and no relaxation in the hybrid."}, "notes": ["Charges from +4 to −4 were calculated, in a supercell of 80 atoms whose images lie 10.1 Å apart. There, at one mean-value k-point, away from Γ, VASP relaxed 97 defect structures with PBEsol, and then, with r²SCAN, the best at each charge that the defect held. A relaxation stops, often at its first step in the second functional, once it is predicted to gain under 4 meV more in the first or 8 meV in the second, and that gain is counted. One that runs out of steps may have up to 50 meV left. The size correction (after Kumagai and Oba) uses a static permittivity of 45 to 153 by axis.", "Each charge's spin was chosen at a k-point that splits degenerate levels, and in PBEsol unless another came close there, so a higher one may be the true one. Only its likeliest places were calculated, so a lower one may have been missed. Only the nearest neighbours are listed, so longer bonds may be left out.", "In such a compound of Pb, HSE06's gap may be too wide as well as too narrow, and the levels' depths err with it.", "The remaining notes are on the crystal's structure and ground state.", "The gap in r²SCAN is typically 20 to 30% too narrow, by our tests.", "With spin–orbit coupling a gap in r²SCAN is usually too narrow, so it needn't be nearer the real one than the gap without."], "caution": "Some of these results are doubtful; see the notes after them.", "values": {"host_band_gap_eV": 3.89, "stable_charges": null, "transition_levels": [{"charges": "+4/+2", "above_valence_band_eV": 1.67, "below_conduction_band_eV": 2.22}, {"charges": "+2/-1", "above_valence_band_eV": null, "below_conduction_band_eV": null}, {"charges": "-1/-2", "above_valence_band_eV": 3.15, "below_conduction_band_eV": 0.74}, {"charges": "-2/-4", "above_valence_band_eV": 3.53, "below_conduction_band_eV": 0.35}]}, "structure": {"cell": {"a": 5.917, "b": 11.825, "c": 8.221}, "sites": [["Pb", "4g", 0.2027, 0.1302, 0], ["Pb", "4h", 0.1936, 0.1243, 0.5], ["Zr", "8i", 0.2397, 0.3762, 0.2504], ["O", "4e", 0, 0, 0.2964], ["O", "4f", 0, 0.5, 0.269], ["O", "4g", 0.1987, 0.9031, 0], ["O", "4h", 0.2233, 0.8444, 0.5], ["O", "8i", 0.0328, 0.2383, 0.2205]], "relaxed_in": "r²SCAN", "starting_structure": "a measured one from the Crystallography Open Database"}, "ground_state": {"method": "r²SCAN", "program": "our DFT code", "energy_above_hull_meV_per_atom": 34, "magnetic_order": "none"}, "notes_on_the_results": {"notes": ["VASP then relaxed the perfect cell and nine of the defect's structures in HSE06, on the same lattice. The perfect cell's atoms moved by up to 0.04 Å, which gained 0.04 eV, and the defect's structures were given the same moves beforehand. The valence-band top is the perfect cell's highest level, moved by r²SCAN's step from its k-point to the true top. The gap of 3.89 eV is HSE06's by our DFT code on r²SCAN's structure, plus the 0.03 eV by which relaxing widened it at the cell's k-point. These values leave out spin–orbit coupling, which narrows the ground state's gap by 0.29 eV.", "The study in r²SCAN has these doubts. The closed shell at a charge of 0 came out unstable beside a stable open one, from whose structure it wasn't started. So a lower form or spin of it may have been missed, and its energy and levels aren't settled. The hybrid started only from its structures, so a level beside a charge of 0 isn't settled here either.", "With r²SCAN, VASP also relaxed the states that are stable or nearly so in a larger supercell, of 160 atoms whose images lie 14.4 Å apart, and corrected them likewise. That changed their energies by −0.27 eV at +4, +0.07 eV at +3, +0.12 eV at +2, +0.18 eV at +1, +0.31 eV at 0, −0.11 eV at −1, −0.12 eV at −2, −0.12 eV at −3 and −0.21 eV at −4. HSE06 wasn't run in that cell, and its energies at those charges are given the same changes. A still larger cell might move a level by up to as much again, either way.", "As the Fermi level rises through the gap, the defect's charge seems to go from +4 to +2, then −1, then −2, then −4. (+4/+2) lies 1.67 eV above the valence-band top and 2.22 eV below the conduction-band bottom. It takes more than one electron at once (negative U), and there the charge +3 lies 0.47 eV higher. (+2/−1) isn't settled, and came out 3.05 eV above the valence-band top and 0.84 eV below the conduction-band bottom. It takes more than one electron at once (negative U), and there the charge +1 lies 0.12 eV higher and 0 lies 0.15 eV higher. (−1/−2) lies 3.15 eV above the valence-band top and 0.74 eV below the conduction-band bottom. (−2/−4) lies 3.53 eV above the valence-band top and 0.35 eV below the conduction-band bottom. It takes more than one electron at once (negative U), and there the charge −3 lies 0.29 eV higher.", "Counting from the valence-band top, the study from r²SCAN's energies, in HSE06's gap of 3.86 eV on r²SCAN's structure, has (+4/+2) at 1.49 eV; (+2/−1) at 2.94 eV; (−1/−2) at 3.03 eV; (−2/−4) at 3.48 eV. Not all of that study's levels are settled.", "At a charge of +2, it has 4 O at 2.35 to 2.47 Å and 1 Pb at 2.78 Å, and one Pb atom has moved 1.1 Å away from it. At a charge of +4, it has 4 O at 2.15 to 2.20 Å and 1 Pb at 2.62 Å, and one Pb atom has moved 1.4 Å away from it. At a charge of −1, with one unpaired electron and 59% of the atoms' spin on three Pb, it has 2 O at 2.39 Å and 2 Pb at 2.88 Å. At a charge of −2, it has 2 O at 2.39 Å and 2 Pb at 2.85 Å. At a charge of −4, it has 2 Pb at 2.76 Å, 4 O at 2.86 to 2.92 Å and 4 Zr at 2.88 to 2.92 Å, and 3 O atoms have moved 0.8 to 1.0 Å away from it.", "At a charge of 0 it can rearrange, but the best such structure that was found misses being stable by 0.15 eV where it comes nearest: it has 4 O at 2.38 to 2.53 Å and 1 Pb at 2.85 Å, and one O atom has moved 0.9 Å away from it.", "The defect's own relaxation in HSE06 gained 0.08 eV at +4, 0.06 eV at +3, 0.06 eV at +2, 0.07 eV at +1, 0.07 eV at 0, 0.09 eV at −1, 0.04 eV at −2, 0.04 eV at −3 and 0.05 eV at −4.", "The following capture's numbers are only for information, and aren't settled, since one of its two states isn't counted as stable. At a charge of +3 the defect can capture a hole from the valence-band top, which frees 2.14 eV. The atoms then rearrange, by 78.3 amu^½ Å in mass-weighted distance, and give 1.10 eV to phonons, so the emission peaks at 1.04 eV. Of that relaxation, 0.42 eV is the correction for the cell's size, mostly for the ions' polarisation beyond it. The motion and its forces are only those within the cell. An atom moves by 1.5 Å or more, so that distance is too long if a like site lies nearer. By the forces that set off that motion, the phonons' mean energy is 45 meV, and so the Huang–Rhys factor is 25. That makes the band 0.52 eV wide at half its height in the cold, and 0.63 eV at 300 K. The two states' parabolas cross 0.25 eV up, which is the classical barrier to capture without light. Any error in HSE06's gap passes into these energies. This capture is at the level (+4/+3), 2.14 eV above the valence-band top and 1.74 eV below the conduction-band bottom. That isn't among the levels above, since the state at a charge of +3 misses being stable by 0.47 eV where it comes nearest. In that state, with one unpaired electron and 68% of the atoms' spin on two Pb and four O, it has 4 O at 2.26 to 2.33 Å and 1 Pb at 2.72 Å, and one Pb atom has moved 1.0 Å away from it.", "At a charge of +2, 0, −2 and −4 at least one starting structure didn't settle, or rearranged the whole cell, and is left out.", "The remaining notes are on the crystal's structure and ground state.", "The ground state's band edges weren't searched for again with spin–orbit coupling, so its gap with that may be too wide."]}, "run_times": {"this_property": ["Our DFT code, r²SCAN single point (40 atoms, 16 k-points): 17 s on 4 vCPUs (AMD EPYC).", "Our DFT code, HSE06 single point with band energies (40 atoms, 18 k-points, bands at 5 k-points): 3.3 min on 32 vCPUs (AMD EPYC).", "Our DFT code, r²SCAN single point with band energies (40 atoms, 32 k-points, bands at 4 k-points): 9 s on 16 vCPUs (AMD EPYC).", "Our DFT code, r²SCAN DFPT Γ-point phonons, permittivity and Born charges with their ground state (40 atoms, 16 k-points, further k-points of its own for the field's response): 2.6 min on 16 vCPUs (AMD EPYC).", "Our DFT code, r²SCAN DFPT Γ-point phonons with their ground state (40 atoms, 72 k-points): 5.9 min on 16 vCPUs (AMD EPYC).", "pydefect, finite-size charge corrections, 108 runs: 2 to 4 s each on 4 vCPUs, summing to 4.6 min.", "Its runs, timed or not, include those on the perfect crystal, and the semilocal search for the defect's structures."]}}